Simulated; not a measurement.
{"formula": "CsHgF3", "space_group": "Pm-3m", "property": "phonon spectrum", "method": {"name": "harmonic phonons by finite displacements in r²SCAN", "program": "The DFT code for the forces and phonopy 4.13 for the interpolation, with our own scripts for the force constants and sums", "known_error": "In our tests of r²SCAN on insulators without moments, the highest optical frequency at Γ, without any longitudinal shift, was typically 1.3% from the measured one (91 crystals) and the entropy at 298 K 1.2% (62), with nine in ten within about 6 and 4%, but one soft polar mode was 30% too low."}, "notes": ["The force constants are from frozen waves at 10 distinct wavevectors, on a superlattice that is at least 18 Å across.", "The LO–TO splitting is from Born charges and ε∞ found by perturbation theory with r²SCAN.", "The optical frequencies at Γ are without the shift of the longitudinal modes.", "The sums over the modes are given whether or not the crystal survives to each temperature, and leave out anharmonicity and thermal expansion.", "An instability between the calculated wavevectors could be missed, as could a weak one to a uniform strain.", "The Debye temperature is that of a Debye spectrum with the same mean frequency, and can lie far from the usual one, which rests on the sound waves.", "The dispersion's lines are in the reciprocal axes of the conventional cell, and run from Γ up to the wave that doubles the primitive cell. A point with * is interpolated, which is least sure for the lowest branches, and can make a real mode imaginary. At ζ = 0 the longitudinal modes have their shift for that direction.", "The values leave out spin–orbit coupling.", "The remaining notes are on the crystal's structure and ground state.", "The gap of a halide in r²SCAN is typically 25 to 35% too narrow, by our tests.", "With spin–orbit coupling a gap in r²SCAN is usually too narrow, so it needn't be nearer the real one than the gap without."], "structure": {"cell": {"a": 4.586}, "sites": [["Cs", "1a", 0, 0, 0], ["Hg", "1b", 0.5, 0.5, 0.5], ["F", "3c", 0, 0.5, 0.5]], "relaxed_in": "r²SCAN", "starting_structure": "a measured one from the Crystallography Open Database"}, "values": {"has_imaginary_modes": false, "highest_frequency_cm-1": 443, "optical_frequencies_at_gamma_cm-1": [64, 64, 64, 89, 89, 89, 105, 105, 105, 353, 353, 353], "highest_longitudinal_frequency_at_gamma_cm-1": 412, "frequencies_at_zone_boundary_cm-1": {"X": [43, 43, 50, 50, 72, 99, 99, 102, 105, 105, 116, 189, 352, 352, 372], "M": [50, 51, 58, 58, 58, 94, 105, 105, 106, 106, 135, 135, 171, 352, 419], "R": [52, 52, 52, 62, 62, 62, 95, 95, 126, 126, 126, 135, 135, 135, 443]}, "dispersion_cm-1": {"(ζ, 0, 0)": {"ζ = 0": [0, 0, 0, 64, 64, 65, 89, 89, 89, 105, 105, 176, 353, 353, 412], "ζ = 1/8*": [13, 13, 33, 63, 63, 73, 90, 90, 91, 105, 105, 177, 353, 353, 407], "ζ = 1/4": [26, 26, 55, 60, 60, 92, 94, 94, 96, 105, 105, 181, 353, 353, 394], "ζ = 3/8*": [37, 37, 55, 55, 68, 97, 97, 100, 105, 105, 109, 186, 352, 352, 379], "ζ = 1/2": [43, 43, 50, 50, 72, 99, 99, 102, 105, 105, 116, 189, 352, 352, 372]}, "(ζ, ζ, 0)": {"ζ = 0": [0, 0, 0, 64, 64, 65, 89, 89, 89, 105, 105, 176, 353, 353, 412], "ζ = 1/8*": [18, 24, 43, 62, 69, 71, 87, 92, 96, 105, 106, 178, 335, 353, 414], "ζ = 1/4": [35, 40, 58, 61, 79, 85, 89, 97, 105, 110, 114, 180, 278, 352, 416], "ζ = 3/8*": [46, 50, 53, 60, 67, 91, 103, 105, 105, 125, 128, 175, 184, 352, 418], "ζ = 1/2": [50, 51, 58, 58, 58, 94, 105, 105, 106, 106, 135, 135, 171, 352, 419]}, "(ζ, ζ, ζ)": {"ζ = 0": [0, 0, 0, 64, 64, 65, 89, 89, 89, 105, 105, 176, 353, 353, 412], "ζ = 1/8*": [28, 28, 50, 66, 70, 70, 85, 95, 95, 107, 107, 178, 335, 335, 421], "ζ = 1/4": [47, 47, 57, 73, 77, 77, 95, 100, 100, 121, 121, 173, 277, 277, 433], "ζ = 3/8*": [58, 58, 59, 59, 65, 65, 112, 112, 118, 132, 132, 150, 181, 181, 441], "ζ = 1/2": [52, 52, 52, 62, 62, 62, 95, 95, 126, 126, 126, 135, 135, 135, 443]}}, "density_of_states": {"bin_width_cm-1": 25, "percent_of_modes": [1, 7, 25, 16, 20, 6, 3, 5, 1, 1, 1, 1, 2, 3, 2, 0, 4, 3]}, "mean_frequency_cm-1": 137, "mean_frequency_by_element_cm-1": {"Cs": 59, "Hg": 99, "F": 177}, "debye_temperature_of_the_mean_frequency_K": 264, "widest_gap_cm-1": 19, "branch_groups": [{"branches": 14, "range_cm-1": [0, 353], "kinetic_energy_percent": {"F": 57, "Cs": 21, "Hg": 21}}, {"branches": 1, "range_cm-1": [372, 443], "kinetic_energy_percent": {"F": 97}}], "zero_point_energy_meV_per_atom": 25.6, "vibrational_free_energy_meV_per_atom": {"50 K": 24, "100 K": 17, "200 K": -10, "298 K": -48, "600 K": -208, "1000 K": -481}, "vibrational_entropy_J_per_K_mol_atoms": {"50 K": 7.7, "100 K": 18.4, "200 K": 32.7, "298 K": 41.9, "600 K": 58.8, "1000 K": 71.5}, "isochoric_heat_capacity_J_per_K_mol_atoms": {"50 K": 12.1, "100 K": 18.4, "200 K": 22.4, "298 K": 23.6, "600 K": 24.6, "1000 K": 24.8}, "isochoric_specific_heat_at_298_K_J_per_g_K": 0.303, "mean_on_site_force_constant_N_per_m": {"Cs": 30, "Hg": 155, "F": 50}, "rms_displacement_along_one_axis_at_298_K_Å": {"Cs": 0.142, "Hg": 0.096, "F": 0.187}, "rms_displacement_along_one_axis_at_0_K_Å": {"Cs": 0.048, "Hg": 0.034, "F": 0.086}}, "ground_state": {"method": "r²SCAN", "program": "dft", "energy_above_hull_meV_per_atom": 0, "magnetic_order": "none"}, "notes_on_the_results": {"notes": ["The zone's boundary is listed only where a wave doubles the cell. The softest mode there has 87% of its kinetic energy on Hg and 13% on F, and moves the atoms mostly across the wavevector. Hg moves furthest."]}, "run_times": {"this_property": ["r²SCAN single point, 10 runs: from 9 s (5 atoms, 256 k-points) to 32 s (10 atoms, 128 k-points) on 4 vCPUs (AMD EPYC), summing to 3.8 min.", "r²SCAN single point, 15 runs (20 atoms, 64 k-points): 13 to 20 s each on 16 vCPUs (AMD EPYC), summing to 4.2 min.", "r²SCAN DFPT permittivity and Born charges with their ground state (5 atoms, 5×5×5 k-mesh, further k-points of its own for the field's response): 15 s on 4 vCPUs (AMD EPYC).", "phonopy, phonon spectrum and thermal properties from given force constants (5 atoms): 3 s on 4 vCPUs (AMD EPYC).", "phonopy, phonon density of states from given force constants (5 atoms): 2 s on 4 vCPUs (AMD EPYC).", "phonopy, phonon dispersion from given force constants (5 atoms): 2 s on 4 vCPUs (AMD EPYC).", "Together these used 85 vCPU-minutes."]}}